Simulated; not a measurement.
{"material": "amorphous Si₀.₇Ga₀.₃O₁.₁₃N₀.₄₈ on 4H-SiC", "family": "amorphous insulators on GaN and silicon carbide", "design": {"channel": "4H-SiC", "host": "Si", "guest": "Ga", "share": 0.3, "nitrogen": 0.3}, "what": "one cell of amorphous Si₀.₇Ga₀.₃O₁.₁₃N₀.₄₈", "formula": "Ga14N22O54Si33", "method": "Quenched from the melt with the learned potential PET-MAD, which also gave the vibrations, and relaxed with its cell in r²SCAN (our DFT code). The gap with vibrations is from one snapshot, so its difference from the gap at rest is noisy. A gap is at Γ. It passes over one filled level for every 20 anions, and up to as many empty ones that are spread over fewer than ten atoms. The optical permittivity is from r²SCAN in VASP.", "check_against_measurements": {"summary": "Barriers for holes were compared with 18 photoemission values from three groups, mostly of simple oxides on GaN. A change of insulator within one group's values was 0.63 eV off, against 1.03 eV for predicting no change, but among the metal oxides alone it was hardly better than predicting no change. Barriers for electrons failed the same check (1.6 eV off, no better than no change), and oxynitrides, the interface's own dipole and the other properties are unchecked.", "properties": {"barrier for holes": {"bar": "missed, with an error in a change of 0.63 eV, where 0.5 was allowed and predicting no change gives 1.03", "least_change_taken_as_resolved": "0.65 eV"}}, "failed": {"barrier for electrons": "an error in a change of 1.63 eV, against a bar of 0.50 and 1.60 for predicting no change"}}, "known_limit": "Against 12 measured cases on GaN and SiC, ten of this method's conduction edges were within about 0.8 eV, as often high as low. MgO's was about 3 eV too low, and that of an oxide of Al and Ti 1.5 eV too high. So a change in the barrier for electrons between insulators was no better than predicting none.", "caveats": ["By our own rule, a cell is partly crystallised if its cations' strongest Bragg peak is over half a perfect crystal's. Glassy ones have 0.15 to 0.4 of it, and some lie between.", "The hybrid's gaps of these glasses can miss those of real films by about 2 eV either way. Silica's is 9.9 eV against a measured 8.9 (Afanas'ev and Stesmans, 2000), and MgO's barriers on GaN are 2.3 eV for holes and 0.1 for electrons, against a measured 1.2 and 2.8 (Supardan and colleagues, 2019)."], "quench_ps": 14.1, "partly_crystallised": false, "density_g_cm3": 3.071, "optical_permittivity_zz": 2.847, "gap_ev": {"r2scan": 3.53, "hse06": 4.558, "dielectric_dependent_pbe0": 6.25, "dielectric_dependent_pbe0_with_vibrations": 5.936}, "cations": {"Ga": {"anions_around": 3.929, "median_bond_angstrom": 1.897}, "Si": {"anions_around": 3.97, "median_bond_angstrom": 1.654}}, "largest_force_left_ev_angstrom": 0.034, "structure_from_learned_potential": {"lattice_angstrom": [[11.884, 0.0, 0.0], [0.0, 11.884, 0.0], [0.0, 0.0, 11.884]], "sites_fractional": [["O", 0.3473, 0.8979, 0.1227], ["O", 0.9914, 0.7115, 0.5209], ["Si", 0.4285, 0.1917, 0.1841], ["N", 0.6515, 0.692, 0.8664], ["Si", 0.7021, 0.8002, 0.186], ["O", 0.2926, 0.34, 0.6251], ["O", 0.6284, 0.2897, 0.0573], ["Si", 0.4266, 0.1864, 0.9312], ["Ga", 0.8843, 0.486, 0.5774], ["O", 0.8176, 0.7186, 0.6705], ["O", 0.5554, 0.1369, 0.9323], ["O", 0.9076, 0.911, 0.5591], ["Si", 0.7786, 0.2752, 0.4865], ["Ga", 0.4908, 0.7483, 0.302], ["O", 0.3447, 0.1229, 0.6756], ["Ga", 0.1288, 0.0725, 0.2103], ["O", 0.775, 0.7598, 0.4653], ["O", 0.6627, 0.3368, 0.457], ["O", 0.6247, 0.5818, 0.6151], ["Ga", 0.8361, 0.0376, 0.6014], ["N", 0.237, 0.1584, 0.4837], ["O", 0.642, 0.0649, 0.3366], ["O", 0.4822, 0.0636, 0.1611], ["Si", 0.7512, 0.032, 0.2588], ["O", 0.3002, 0.468, 0.9784], ["O", 0.546, 0.874, 0.3972], ["Ga", 0.6487, 0.7027, 0.7141], ["O", 0.9836, 0.3569, 0.025], ["N", 0.1358, 0.9899, 0.0772], ["N", 0.8423, 0.3376, 0.6079], ["O", 0.5206, 0.9262, 0.9873], ["Ga", 0.4316, 0.4234, 0.9199], ["Si", 0.0182, 0.4531, 0.1114], ["O", 0.3, 0.8316, 0.523], ["O", 0.5699, 0.4753, 0.8971], ["O", 0.6729, 0.4621, 0.2067], ["Ga", 0.5172, 0.3221, 0.4149], ["Si", 0.1465, 0.5191, 0.4011], ["O", 0.173, 0.7902, 0.1829], ["N", 0.7608, 0.5672, 0.015], ["Si", 0.2187, 0.8701, 0.0814], ["O", 0.7615, 0.8951, 0.265], ["Si", 0.7329, 0.1989, 0.0786], ["O", 0.7235, 0.9633, 0.6757], ["N", 0.5609, 0.8149, 0.634], ["O", 0.1443, 0.622, 0.3137], ["Si", 0.2078, 0.8685, 0.6159], ["O", 0.4444, 0.2272, 0.505], ["Si", 0.8812, 0.6251, 0.7646], ["O", 0.1521, 0.4133, 0.1604], ["Si", 0.8958, 0.2583, 0.7072], ["O", 0.8242, 0.2136, 0.9792], ["Si", 0.2394, 0.6897, 0.2435], ["Si", 0.6809, 0.5523, 0.8952], ["O", 0.2452, 0.4221, 0.3801], ["O", 0.3971, 0.2347, 0.0562], ["N", 0.5588, 0.8228, 0.1783], ["N", 0.98, 0.5628, 0.682], ["N", 0.7487, 0.6701, 0.2243], ["Si", 0.4782, 0.9307, 0.1162], ["Si", 0.5198, 0.5765, 0.5275], ["O", 0.8718, 0.0803, 0.2972], ["N", 0.836, 0.5191, 0.4309], ["O", 0.9185, 0.9749, 0.9957], ["N", 0.8766, 0.2974, 0.381], ["Si", 0.9068, 0.4331, 0.3405], ["Si", 0.8795, 0.7817, 0.5553], ["O", 0.4581, 0.4603, 0.4846], ["N", 0.5145, 0.9942, 0.769], ["N", 0.904, 0.4807, 0.1988], ["Si", 0.7867, 0.97, 0.0152], ["Si", 0.5925, 0.9587, 0.6569], ["O", 0.7135, 0.9837, 0.9011], ["Ga", 0.7849, 0.718, 0.9539], ["Si", 0.371, 0.0236, 0.7636], ["Si", 0.1286, 0.0613, 0.4719], ["N", 0.0587, 0.2102, 0.2545], ["O", 0.7706, 0.1434, 0.5129], ["O", 0.2209, 0.7977, 0.9665], ["N", 0.1411, 0.757, 0.6856], ["O", 0.4154, 0.2932, 0.8494], ["O", 0.0052, 0.121, 0.4636], ["O", 0.2858, 0.6016, 0.1474], ["Ga", 0.1882, 0.3035, 0.281], ["Si", 0.9529, 0.1808, 0.3468], ["O", 0.3477, 0.0807, 0.8883], ["Si", 0.0478, 0.0165, 0.9652], ["Si", 0.773, 0.5455, 0.1529], ["O", 0.9427, 0.3123, 0.8199], ["N", 0.5736, 0.6511, 0.4111], ["O", 0.0385, 0.4406, 0.3775], ["Si", 0.9496, 0.2553, 0.9456], ["O", 0.1297, 0.9717, 0.5753], ["N", 0.3025, 0.8976, 0.7313], ["N", 0.3016, 0.1896, 0.2532], ["O", 0.0371, 0.1535, 0.9498], ["N", 0.515, 0.2893, 0.2554], ["O", 0.4174, 0.0402, 0.3728], ["O", 0.0854, 0.9564, 0.8515], ["N", 0.7324, 0.058, 0.1143], ["Si", 0.3303, 0.2175, 0.5775], ["Ga", 0.1736, 0.8325, 0.8274], ["Ga", 0.6241, 0.7831, 0.4923], ["Si", 0.08, 0.6478, 0.6115], ["N", 0.1694, 0.5603, 0.5359], ["O", 0.4089, 0.6274, 0.5957], ["O", 0.7493, 0.2522, 0.2059], ["O", 0.9048, 0.1273, 0.7078], ["N", 0.1811, 0.0086, 0.3461], ["O", 0.7633, 0.8347, 0.0586], ["O", 0.3463, 0.7198, 0.3185], ["Ga", 0.7364, 0.624, 0.3768], ["Ga", 0.3998, 0.7822, 0.6291], ["O", 0.0868, 0.5523, 0.0411], ["O", 0.5552, 0.0277, 0.5456], ["Ga", 0.303, 0.4687, 0.5461], ["Si", 0.635, 0.3319, 0.1906], ["Si", 0.5418, 0.0105, 0.4119], ["Si", 0.5782, 0.0078, 0.8962], ["Si", 0.2169, 0.5134, 0.0735], ["Si", 0.2949, 0.0974, 0.3649], ["O", 0.914, 0.7034, 0.8701], ["O", 0.7828, 0.5295, 0.7942]]}, "structure_after_r2scan": {"lattice_angstrom": [[11.66, 0.059, 0.085], [0.059, 11.805, 0.035], [0.085, 0.035, 12.082]], "sites_fractional": [["O", 0.3451, 0.8932, 0.1211], ["O", 0.9951, 0.7113, 0.5208], ["Si", 0.4261, 0.1895, 0.1826], ["N", 0.6548, 0.6925, 0.8657], ["Si", 0.7034, 0.8, 0.1847], ["O", 0.2863, 0.3371, 0.6235], ["O", 0.6227, 0.2904, 0.0587], ["Si", 0.4218, 0.1862, 0.9323], ["Ga", 0.881, 0.4889, 0.5763], ["O", 0.8201, 0.7187, 0.6709], ["O", 0.5532, 0.1363, 0.9323], ["O", 0.9096, 0.9119, 0.5583], ["Si", 0.7764, 0.2764, 0.4889], ["Ga", 0.4913, 0.7493, 0.3053], ["O", 0.3403, 0.1208, 0.6752], ["Ga", 0.1336, 0.0742, 0.2092], ["O", 0.7768, 0.7619, 0.4671], ["O", 0.6599, 0.3404, 0.4571], ["O", 0.6303, 0.5788, 0.6154], ["Ga", 0.8396, 0.0406, 0.6014], ["N", 0.2348, 0.1558, 0.4832], ["O", 0.6441, 0.0669, 0.3369], ["O", 0.4812, 0.0609, 0.1595], ["Si", 0.752, 0.0319, 0.2558], ["O", 0.3004, 0.4748, 0.9779], ["O", 0.5489, 0.8744, 0.3968], ["Ga", 0.6512, 0.7002, 0.715], ["O", 0.9824, 0.3615, 0.0205], ["N", 0.1371, 0.9923, 0.0763], ["N", 0.8404, 0.3392, 0.6076], ["O", 0.5206, 0.9242, 0.9872], ["Ga", 0.4333, 0.4228, 0.9228], ["Si", 0.0163, 0.453, 0.1107], ["O", 0.3049, 0.8304, 0.528], ["O", 0.5731, 0.4738, 0.8973], ["O", 0.6659, 0.4645, 0.2039], ["Ga", 0.5143, 0.3204, 0.4126], ["Si", 0.1495, 0.5171, 0.3994], ["O", 0.1663, 0.7891, 0.1809], ["N", 0.7617, 0.5696, 0.0171], ["Si", 0.2153, 0.8678, 0.0798], ["O", 0.7641, 0.8945, 0.2607], ["Si", 0.732, 0.201, 0.0774], ["O", 0.7265, 0.9658, 0.6783], ["N", 0.5631, 0.8141, 0.6367], ["O", 0.1413, 0.6221, 0.3148], ["Si", 0.2083, 0.8677, 0.618], ["O", 0.4448, 0.2259, 0.5064], ["Si", 0.8856, 0.6236, 0.7642], ["O", 0.1522, 0.4127, 0.1572], ["Si", 0.8961, 0.2612, 0.7062], ["O", 0.8219, 0.2167, 0.9763], ["Si", 0.2365, 0.6909, 0.2436], ["Si", 0.6844, 0.5526, 0.8978], ["O", 0.2505, 0.4202, 0.3752], ["O", 0.3926, 0.2332, 0.0566], ["N", 0.5582, 0.8219, 0.1794], ["N", 0.9821, 0.5597, 0.6788], ["N", 0.7496, 0.67, 0.225], ["Si", 0.4773, 0.9279, 0.1151], ["Si", 0.523, 0.5742, 0.5304], ["O", 0.8727, 0.0792, 0.295], ["N", 0.8387, 0.5214, 0.4305], ["O", 0.921, 0.9761, 0.9948], ["N", 0.8743, 0.2968, 0.3825], ["Si", 0.907, 0.432, 0.341], ["Si", 0.8812, 0.7824, 0.5557], ["O", 0.4586, 0.4601, 0.4857], ["N", 0.5147, 0.9951, 0.7702], ["N", 0.9021, 0.4784, 0.2004], ["Si", 0.7873, 0.9707, 0.0148], ["Si", 0.594, 0.9588, 0.6584], ["O", 0.7159, 0.9842, 0.9018], ["Ga", 0.7891, 0.7193, 0.9524], ["Si", 0.368, 0.024, 0.765], ["Si", 0.1259, 0.0573, 0.4713], ["N", 0.0572, 0.2114, 0.2539], ["O", 0.766, 0.1443, 0.5164], ["O", 0.217, 0.7942, 0.9671], ["N", 0.1416, 0.7543, 0.6866], ["O", 0.4117, 0.2944, 0.8521], ["O", 1.0, 0.1178, 0.4624], ["O", 0.2862, 0.6014, 0.1502], ["Ga", 0.1853, 0.3054, 0.2809], ["Si", 0.9516, 0.1797, 0.3461], ["O", 0.3424, 0.0818, 0.8875], ["Si", 0.0517, 0.0199, 0.9648], ["Si", 0.7711, 0.5457, 0.1534], ["O", 0.9407, 0.3145, 0.8176], ["N", 0.5739, 0.6526, 0.4158], ["O", 0.042, 0.436, 0.374], ["Si", 0.9495, 0.2596, 0.9424], ["O", 0.1285, 0.9708, 0.5766], ["N", 0.3022, 0.896, 0.733], ["N", 0.2966, 0.185, 0.2507], ["O", 0.0401, 0.1577, 0.9483], ["N", 0.5114, 0.2872, 0.2554], ["O", 0.4194, 0.0431, 0.373], ["O", 0.0901, 0.9596, 0.8525], ["N", 0.7324, 0.0594, 0.1137], ["Si", 0.3268, 0.2142, 0.5762], ["Ga", 0.1731, 0.8297, 0.8283], ["Ga", 0.6224, 0.7843, 0.4951], ["Si", 0.0827, 0.6462, 0.6101], ["N", 0.172, 0.5588, 0.5316], ["O", 0.411, 0.6233, 0.6032], ["O", 0.7512, 0.2562, 0.2009], ["O", 0.9098, 0.1297, 0.7051], ["N", 0.1791, 0.0071, 0.3466], ["O", 0.7646, 0.8344, 0.0578], ["O", 0.3429, 0.7239, 0.3172], ["Ga", 0.7402, 0.6285, 0.3764], ["Ga", 0.4012, 0.7794, 0.6362], ["O", 0.0838, 0.5566, 0.044], ["O", 0.5561, 0.0239, 0.5458], ["Ga", 0.3047, 0.4674, 0.5484], ["Si", 0.6315, 0.3332, 0.1895], ["Si", 0.544, 0.0113, 0.4137], ["Si", 0.5777, 0.0066, 0.8959], ["Si", 0.2161, 0.5169, 0.0748], ["Si", 0.2929, 0.0961, 0.3647], ["O", 0.9196, 0.7032, 0.8663], ["O", 0.7876, 0.5273, 0.798]]}, "run_times": ["r²SCAN and HSE06 on the channel's crystal in our DFT code (8 atoms): 8 s on 16 vCPUs (Intel Xeon).", "melt, quench and vibrations of the glass with PET-MAD, 6 runs (123 atoms): 2,145 to 3,449 s each on 4 vCPUs (AMD EPYC).", "r²SCAN relaxation of the glass in our DFT code, 6 runs (123 atoms): 153 to 529 s each on 16 vCPUs (AMD EPYC, Intel Xeon).", "levels of the glass in our DFT code, once with HSE06 and twice with dielectric-dependent PBE0, 6 runs (123 atoms): 252 to 461 s each on 16 vCPUs (AMD EPYC, Intel Xeon).", "melt and quench of the insulator on the channel with PET-MAD, 10 runs (301 atoms): 1,266 to 3,832 s each on 16 vCPUs (AMD EPYC, Intel Xeon).", "r²SCAN relaxation of the stack in our DFT code, 10 runs (397 atoms): 159 to 298 s each on 16 vCPUs (AMD EPYC, Intel Xeon)."]}